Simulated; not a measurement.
{"formula": "FeCoB", "space_group": "Pnma", "property": "magnetocrystalline anisotropy and orbital moments", "method": {"name": "r²SCAN with spin–orbit coupling, in the projected form, by second variation, summed by tetrahedra, without the spins' canting", "program": "dft", "known_error": "On 20 ferromagnetic metals in our tests, given their measured structures and orders, it had the measured easy direction for 16 and the anisotropy constant within a factor of two for 10, but another order can reverse its sign. r²SCAN has no unique form for spins that can tilt. On 60 random magnets with small cells, in the DFT code but with smearing, older PAW data and coarser k-meshes, the spin–orbit part in its multicollinear form, which we trust less, differed from the projected form's by a median of 21%, and had the other sign for 6."}, "notes": ["The anisotropy field is 2K/M, the magnetic hardness is √(K/μ₀M²), and the bound on the energy product is for a coercivity as large as that field.", "The anisotropy is for 0 K, and includes the dipolar energy. We haven't tested the orbital moments against measurements.", "The remaining notes are on the crystal's structure and ground state.", "r²SCAN puts the magnetic metals Cr, Fe and Co too low in energy beside many of their compounds, so one that has been made can seem unstable, most of all where that element is among its competing phases.", "r²SCAN can give a metal moments that are too large, or that the real one lacks, and can choose the wrong order."], "caution": "The crystal's structure or ground state is in some doubt; see the notes after the results.", "structure": {"cell": {"a": 5.367, "b": 3.189, "c": 6.348}, "sites": [["Fe", "4c", 0.0248, 0.25, 0.1771], ["Co", "4c", 0.1551, 0.25, 0.5614], ["B", "4c", 0.2748, 0.25, 0.8709]], "relaxed_in": "r²SCAN", "starting_structure": "a calculated one from the Open Quantum Materials Database"}, "values": {"anisotropy_constant_MJ_per_m3": 0.3, "anisotropy_energy_meV_per_magnetic_atom": 0.026, "easy_axis": "b", "hard_axis": "a", "direction_is_clear_of_the_k_point_error": true, "anisotropy_field_T": 0.5, "magnetic_hardness_parameter": 0.41, "bound_on_the_energy_product_kJ_per_m3": 407, "spin_magnetisation_T": 1.52, "orbital_moments_μB": {"spins along b": {"Fe": 0.051, "Co": 0.049, "B": -0.001}, "spins along c": {"Fe": 0.048, "Co": 0.046, "B": -0.002}}}, "ground_state": {"method": "r²SCAN", "program": "dft", "energy_above_hull_meV_per_atom": 61, "magnetic_order": "ferromagnetic"}, "notes_on_the_results": {"notes": ["Spin–orbit coupling is added to the collinear state by second variation. In r²SCAN the spin moments within atomic spheres are Fe 2.72, Co 1.08, B −0.13 μB. The magnetic atoms are taken to be those of Fe and Co.", "The easiest direction is b. Spins along c cost 0.0257 meV per magnetic atom more, and along a, the hardest, 0.0578. The barrier between the first two is K = 0.303 MJ/m³, to within about 0.013 from the k-points and how they are summed.", "In meV per magnetic atom, the energy along c less that along b is made of +0.0287 from spin–orbit coupling in second variation with smearing, +0.0008 from removing the smearing and −0.0039 from the dipolar fields between the atoms (without a sample's shape). Half the change in each element's spin–orbit energy is Fe +0.0159, Co +0.0112, B +0.0001. That splits what two elements cause together equally between them, and would add up to the first part if second order were exact.", "Orbital moments are means over a site's atoms, projected on orthogonalised (Löwdin) atomic orbitals, in second variation, and positive where parallel to the atom's spin.", "The dipolar part is summed over the spin density of the run without spin–orbit coupling. It leaves out each atom's field on itself, taking an atom to be all the points that lie nearest to it. With touching spheres as the atoms, it would be −0.0037 meV per magnetic atom, in place of −0.0039.", "In its projected form, r²SCAN sees the spin density only along the direction that is being tested, so a tilt of the spins away from that direction has no exchange field. Symmetry lets the spins cant when they lie along some of these directions. The projected form leaves out the energy of that canting, which can exceed the whole anisotropy, and reverse its sign.", "The finest k-mesh has 3,456 points. The directions' energies are summed on it by tetrahedra, which have no smearing but converge more slowly with the k-mesh. The density, the spin and orbital moments and the elements' shares have a Gaussian smearing of 0.1 eV. The PAW data and the cutoff, of 561 eV, are the defaults of the DFT code.", "The remaining notes are on the crystal's structure and ground state.", "Another structure of this formula, one from the Materials Project in space group Fmmm, lies 15 meV per atom below the crystal."]}, "run_times": {"this_property": ["r²SCAN single point (12 atoms, 432 k-points, spin-polarised): 46 s on 4 vCPUs (Intel Xeon).", "NumPy and SciPy, dipolar sum over the spin density: 8 s on 4 vCPUs (Intel Xeon).", "r²SCAN single point with force-theorem magnetic anisotropy, continued from the converged state (12 atoms, 432 k-points, 3,456-point k-mesh for the non-self-consistent bands, spin-polarised): 11 min on 4 vCPUs (Intel Xeon).", "Together these used 47 vCPU-minutes."]}}